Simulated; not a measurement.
{"formula": "BiMnPtO6", "space_group": "P4_2nm", "property": "relaxed structure and formation energy", "method": {"name": "r²SCAN", "program": "dft", "known_error": "On oxides and halides in our tests, it missed measured formation enthalpies by 0.07 eV per atom and volumes by 1% on average. Its competing phases and elements may have used any of our builds. Put on one zero, their energies agreed within 0.13 meV per atom in nine of ten, but about one magnetic run in fifty ended in another state."}, "notes": ["A learned potential took the relaxation's first steps, and DFT finished it. No distortion of lower symmetry was looked for, except any that an order of spins or orbitals brings, so the crystal may be unstable against one.", "The values with spin–orbit coupling rest on a further run, with no atom moved and the spins started along c. All the others leave it out. In our tests on four compounds of Pb, formation energies lay 0.12 eV per atom below measured enthalpies on average without the coupling, and 0.03 below with it.", "The hull is built from a list of measured and predicted phases of these elements, in the same method. Most of those were relaxed by a learned potential and then loosely by DFT, which in a few left the potential's cell as it was.", "In our tests the cohesive energies of 22 transition metals missed by 0.4 eV per atom on average, and a compound carries its elements' errors in proportion.", "Without spin–orbit coupling, which lowers free atoms of Tl, Pb, Bi and Po, the cohesive energy is too high.", "A label such as O1 counts that element's sites, in the structure's order.", "Our list of phases has no other structure of this formula, so none was compared.", "Without a U, r²SCAN can turn an insulating oxide or halide with moments into a metal.", "r²SCAN can give a metal moments that are too large, or that the real one lacks, and can choose the wrong order."], "caution": "Some of these results are doubtful; see the notes after them.", "values": {"formation_energy_eV_per_atom": -1.155, "energy_above_hull_meV_per_atom": 140, "cohesive_energy_eV_per_atom": 4.29, "band_gap_eV": 0.0, "states_at_fermi_level_per_eV_per_atom": 0.15, "unenhanced_sommerfeld_coefficient_mJ_per_K2_per_mol_of_atoms": 0.35, "density_g_per_cm3": 8.81, "volume_Å3_per_atom": 11.63, "magnetic_order": "antiferromagnetic", "kind_of_order_is_decided_in_this_method": true, "net_moment_μB_per_formula_unit": 0.0, "formation_energy_with_spin_orbit_eV_per_atom": -1.114, "band_gap_with_spin_orbit_eV": 0.0, "states_at_fermi_level_with_spin_orbit_per_eV_per_atom": 0.14, "dimensions_of_bonding": 3, "is_polar": true, "nearest_neighbours_Å": {"Mn–O": 1.94, "Pt–O": 2.01, "Bi–O": 2.14}, "neighbours": {"Bi": "6 O at 2.14 Å [BiO₆ octahedron, angles 75 to 104°]", "Mn": "6 O (2 at 1.94, 2 at 1.96 and 2 at 1.98 Å) [MnO₆ octahedron, angles 75 to 101°]", "Pt": "6 O (4 at 2.01 and 2 at 2.03 Å) [PtO₆ octahedron, angles 71 to 103°]", "O1": "1 Mn at 1.94 Å, 1 Pt at 2.03 Å and 1 Bi at 2.14 Å", "O2": "1 Mn at 1.98 Å, 1 Pt at 2.01 Å and 1 Bi at 2.14 Å", "O3": "1 Mn at 1.96 Å, 1 Pt at 2.01 Å and 1 Bi at 2.14 Å"}, "shortest_distances_of_other_pairs_Å": {"Bi–Mn": 3.15, "Bi–Pt": 3.16, "Mn–Pt": 3.2}, "lowest_mixture_of_other_formulas": [{"formula": "Bi3Pt3O11", "space_group": "Pn-3", "share_of_atoms": 0.63, "formation_energy_eV_per_atom": -0.992, "structure_is_from": "the Materials Project"}, {"formula": "MnO2", "space_group": "P4_2/mnm", "share_of_atoms": 0.333, "formation_energy_eV_per_atom": -2.008, "structure_is_from": "the Materials Project"}, {"formula": "O2", "space_group": "C2/m", "share_of_atoms": 0.037, "formation_energy_eV_per_atom": -0.028, "structure_is_from": "the Materials Project"}], "energy_above_that_mixture_meV_per_atom": 140}, "structure": {"cell": {"a": 4.69, "c": 9.513}, "sites": [["Bi", "2a", 0, 0, 0], ["Mn", "2a", 0, 0, 0.3315], ["Pt", "2a", 0, 0, 0.6675], ["O", "4c", 0.1768, 0.1768, 0.4935], ["O", "4c", 0.2023, 0.2023, 0.8247], ["O", "4c", 0.1973, 0.1973, 0.1783]], "relaxed_in": "r²SCAN", "before_relaxation": {"source": "a calculated one from the Alexandria database", "space_group": "P4_2nm", "cell": {"a": 4.801, "c": 9.65}, "sites": [["Bi", "2a", 0, 0, 0], ["Mn", "2a", 0, 0, 0.3341], ["Pt", "2a", 0, 0, 0.6676], ["O", "4c", 0.178, 0.178, 0.4964], ["O", "4c", 0.1942, 0.1942, 0.8225], ["O", "4c", 0.1996, 0.1996, 0.1765]]}}, "notes_on_the_results": {"notes": ["The states at the Fermi level are averaged over about 0.1 eV. Its bands overlap so little that this average may be what gives it most of them, so they and the Sommerfeld coefficient are only rough.", "Through its 6 O, Bi shares edges with 1 Mn and 1 Pt, and corners with 4 Mn and 4 Pt. Through its 6 O, Mn shares edges with 1 Bi and 1 Pt, and corners with 4 Bi and 4 Pt. Through its 6 O, Pt shares edges with 1 Bi and 1 Mn, and corners with 4 Bi and 4 Mn.", "The formation energy is relative to rhombohedral Bi, antiferromagnetic δ-Mn (lower in r²SCAN than its usual form), fcc Pt and O₂ molecules.", "It has no gap, as the valence and conduction bands overlap, by at least 0.15 eV.", "With spin–orbit coupling it has no gap, as the valence and conduction bands overlap by at least 0.16 eV. Without it there is none, as they overlap by at least 0.15 eV. The two overlaps come from different k-points, so a change in them needn't all be the coupling's."]}, "run_times": {"relaxation_and_ground_state": ["The learned potential PET-OMat, first guess at the structure, which DFT may not use (18 atoms): 10 s on 4 vCPUs (AMD EPYC).", "r²SCAN single point, 8 runs (18 atoms): from 16 s (100 k-points, light settings) to 38 s (100 k-points, spin-polarised, light settings) on 4 vCPUs (Intel Xeon), summing to 4.0 min.", "r²SCAN single point, 11 runs (spin-polarised): from 10 s (36 atoms, 75 k-points, light settings) to 39 s (18 atoms, 486 k-points) on 16 vCPUs, summing to 4.2 min.", "r²SCAN relaxation, 4 runs (spin-polarised): from 19 s (18 atoms, 192 k-points, 5 steps) to 33 s (36 atoms, 100 k-points, 6 steps) on 16 vCPUs (AMD EPYC), summing to 1.9 min.", "r²SCAN single point with band energies, 3 runs (36 atoms, 243 k-points, spin-polarised): from 55 s (bands at 20 k-points) to 4.1 min (bands at 60 k-points) on 16 vCPUs, summing to 6.1 min.", "r²SCAN single point with density of states (36 atoms, 75 k-points, 600-point k-mesh for the density of states, spin-polarised): 48 s on 16 vCPUs (AMD EPYC).", "r²SCAN+SOC single point with density of states (36 atoms, 75 k-points, 600-point k-mesh for the density of states): 2.5 min on 16 vCPUs (Intel Xeon).", "r²SCAN+SOC single point with band energies (36 atoms, 75 k-points, bands at 11 k-points): 72 s on 16 vCPUs (Intel Xeon).", "Together these used 4.7 vCPU-hours."]}}